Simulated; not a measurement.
{"material": "amorphous Sb₂₈Ge₁₉Te₃₂Se₂₁", "family": "infrared chalcogenide glasses", "design": {"base": "Te", "second": "Ge", "second_percent": 19, "third": "Sb", "third_percent": 28, "fourth": "Se", "fourth_percent": 21}, "nominal_atomic_percent": {"Ge": 19.0, "Sb": 28.0, "Se": 21.0, "Te": 32.0}, "method": "One cell of this glass, which learned potentials quenched from the melt and DFT then relaxed. One cell's values scatter about the glass's. The melts were cooled under a load, which was chosen to bring six trial glasses near their measured densities. So fast a quench leaves more disorder than a real glass has, and the composition may really crystallise or unmix. VASP then calculated the cells in r²SCAN+rVV10 at one k-point, without spin. A learned potential proposes how the ions follow a strain or a field, and directions in which it slides are pinned. That can leave one cell's modulus a fifth too high. The moduli are Voigt's averages, an upper bound. Neighbours are counted within 0.4 Å of the sum of their covalent radii but not across four-membered rings, and their means are over the atoms. The mean bond length averages each kind of bond's median. The formation energy is from the elements' crystals and molecules, with no correction. The electrons' responses are plain r²SCAN's. The spectrum is of independent electrons on a finer mesh, with the empty bands raised by HSE06's shift. Tauc's line is fitted where α is 100,000 to 400,000 per cm. The index is at 1550 nm, from that spectrum alone. The index leaves out the defects' absorption, below the Tauc gap or under 0.25 eV in r²SCAN. A nearly gapless cell's index can be a fifth from the others'.", "check_against_measurements": {"summary": "Against measurements on chalcogenide films and glasses, this method's mean error, and its root-mean-square error in a change, were: density 3% low and 4% (32 cases, and 1 with no value); Young's modulus 14% low and 20% (32 cases); index 7% high and 11% (18 cases); dielectric constant κ 4% high and 24% (8 cases, and 2 with no value); Tauc gap 22% low and 29% (27 cases). Over amorphous materials of all sorts, they were 1% high and 2% for 50 bond lengths, and 1% high and 13% for 53 coordination numbers. Between like materials the Tauc gap did no better than predicting no change. There were too few cases to judge dielectric constant κ. No formation energy or thermal conductivity was compared.", "properties": {"density": {"bar": "met", "least_change_taken_as_resolved": "10%"}, "Young's modulus": {"bar": "missed, with an error in a change of 20%, against a bar of 13% and 44% for predicting no change", "least_change_taken_as_resolved": "22%"}, "refractive index": {"bar": "missed, with an error in a change of 11%, against a bar of 3.5% and 22% for predicting no change", "least_change_taken_as_resolved": "13%"}, "mean bond length": {"bar": "missed, with an error in a change of 2.7% among films, against a bar of 2% and 22% for predicting no change", "least_change_taken_as_resolved": "4%"}, "mean coordination number": {"bar": "missed, with an error in a change of 13% (15% among films), against a bar of 10% and 69% for predicting no change", "least_change_taken_as_resolved": "17%"}}, "failed": {"Tauc gap, between like materials": "an error in a change of 29%, against a bar of 9% and 24% for predicting no change"}}, "atoms_in_the_cell": {"Ge": 19, "Sb": 28, "Se": 21, "Te": 32}, "density_g_per_cm3": 5.668, "youngs_modulus_gpa": 27.856, "mean_coordination": 2.82, "mean_bond_length_angstrom": 2.745, "formation_energy_ev_per_atom": -0.041, "bulk_modulus_gpa": 20.137, "shear_modulus_gpa": 10.972, "failures": [], "structure_from_the_learned_potential": {"cubic_cell_side_angstrom": 14.507, "positions_angstrom": {"Ge": [[4.344, 5.043, 10.72], [2.654, 10.658, 3.792], [4.674, 10.612, 7.028], [13.836, 8.622, 8.545], [1.804, 3.97, 0.297], [4.6, 1.991, 8.675], [0.517, 11.214, 5.046], [4.71, 12.876, 8.572], [8.347, 10.034, 6.139], [9.386, 5.672, 12.05], [1.621, 4.998, 12.567], [5.834, 3.501, 12.0], [10.241, 0.071, 2.385], [2.686, 9.234, 1.685], [4.747, 14.281, 12.284], [8.84, 3.468, 9.238], [5.388, 10.537, 13.425], [3.516, 0.194, 5.003], [7.345, 14.314, 11.921]], "Sb": [[2.417, 8.115, 10.312], [9.705, 7.24, 8.483], [12.657, 14.096, 11.109], [12.056, 11.007, 3.697], [2.293, 6.713, 2.664], [4.868, 4.699, 4.676], [12.943, 8.517, 2.328], [10.624, 10.012, 11.431], [6.576, 14.467, 1.308], [8.272, 10.657, 2.072], [8.708, 5.717, 4.808], [4.289, 6.761, 8.506], [7.815, 1.665, 5.113], [14.021, 0.106, 4.093], [13.019, 6.262, 5.599], [8.517, 3.68, 1.139], [8.591, 13.484, 7.72], [11.726, 1.591, 7.168], [13.558, 10.019, 10.844], [6.041, 9.003, 8.854], [1.454, 3.639, 4.126], [2.401, 7.563, 6.299], [12.838, 4.922, 9.97], [1.46, 11.525, 12.642], [8.876, 8.267, 0.369], [8.906, 1.025, 0.03], [0.866, 1.409, 14.468], [11.85, 2.215, 13.697]], "Se": [[10.426, 3.532, 11.159], [10.173, 0.489, 9.131], [3.825, 4.819, 1.233], [6.608, 11.591, 5.804], [6.836, 2.029, 10.365], [9.542, 9.425, 4.171], [14.35, 12.187, 2.709], [13.217, 1.694, 1.385], [5.494, 0.273, 7.155], [7.33, 7.94, 6.598], [4.155, 8.985, 4.909], [0.176, 6.388, 8.396], [2.254, 3.853, 10.548], [1.211, 9.484, 14.296], [14.097, 2.556, 12.395], [11.463, 7.133, 10.433], [7.265, 4.831, 13.321], [7.88, 5.777, 9.862], [11.49, 6.61, 3.425], [8.093, 13.85, 3.492], [0.323, 8.168, 4.184]], "Te": [[6.871, 4.28, 6.627], [10.708, 12.023, 1.363], [3.155, 14.498, 10.129], [1.558, 9.903, 7.69], [9.882, 3.13, 3.809], [5.664, 2.277, 3.399], [5.194, 9.002, 1.08], [10.268, 12.739, 12.013], [7.372, 12.293, 14.088], [7.031, 12.443, 9.915], [13.898, 1.719, 8.824], [12.07, 8.802, 6.628], [10.037, 11.021, 7.918], [10.999, 4.762, 0.165], [3.479, 12.878, 14.163], [11.468, 8.91, 13.929], [13.697, 12.902, 13.553], [13.686, 12.299, 9.215], [6.857, 6.277, 2.823], [10.898, 4.909, 7.309], [13.362, 3.057, 4.862], [4.279, 12.631, 3.364], [11.611, 13.712, 5.546], [0.045, 5.539, 1.424], [2.157, 1.229, 2.788], [4.518, 1.976, 13.697], [2.887, 3.387, 6.568], [1.226, 13.636, 6.209], [4.094, 10.364, 10.785], [3.668, 6.778, 12.611], [13.925, 6.32, 12.309], [7.593, 9.003, 12.482]]}}, "structure_relaxed_by_dft": {"cubic_cell_side_angstrom": 14.557, "positions_angstrom": {"Ge": [[4.386, 5.126, 10.941], [2.669, 10.615, 3.851], [4.584, 10.619, 7.137], [13.835, 8.601, 8.38], [1.886, 3.76, 0.41], [4.458, 1.965, 8.782], [0.536, 11.172, 5.196], [4.667, 12.919, 8.617], [8.307, 10.092, 6.25], [9.534, 5.603, 12.183], [1.601, 4.686, 12.657], [5.867, 3.467, 12.079], [10.276, 0.179, 2.515], [2.603, 9.238, 1.673], [4.666, 14.284, 12.335], [8.921, 3.54, 9.232], [5.918, 10.217, 13.437], [3.599, 0.1, 4.956], [7.241, 14.469, 11.959]], "Sb": [[2.305, 8.16, 10.976], [9.833, 7.23, 8.76], [12.57, 14.171, 10.87], [12.112, 11.085, 3.6], [2.456, 6.584, 2.555], [4.806, 4.711, 4.829], [12.956, 8.668, 2.046], [10.173, 10.304, 10.263], [6.605, 14.526, 1.448], [8.278, 10.772, 2.172], [8.664, 5.87, 4.936], [4.064, 6.899, 8.915], [7.762, 1.8, 5.172], [14.191, 0.034, 4.068], [13.027, 6.378, 5.378], [8.464, 3.725, 1.167], [8.491, 13.781, 7.779], [11.884, 1.762, 6.954], [13.073, 9.97, 10.588], [5.962, 9.047, 9.097], [1.542, 3.548, 4.012], [2.316, 7.494, 6.203], [12.914, 4.837, 9.871], [1.498, 11.677, 12.685], [9.02, 8.26, 0.691], [8.912, 1.044, 0.123], [0.801, 1.128, 14.419], [11.91, 2.11, 13.708]], "Se": [[10.462, 3.458, 11.202], [10.249, 0.701, 9.021], [3.966, 4.764, 1.145], [6.571, 11.652, 6.011], [6.698, 1.992, 10.362], [9.467, 9.482, 4.252], [14.378, 12.272, 2.688], [13.306, 1.654, 1.365], [5.445, 0.264, 7.226], [7.377, 8.003, 6.896], [4.151, 8.866, 4.903], [0.035, 6.327, 8.149], [2.42, 3.796, 10.538], [1.178, 9.592, 14.297], [14.151, 2.727, 12.453], [11.539, 7.058, 10.746], [7.297, 4.808, 13.371], [7.944, 5.821, 10.037], [11.484, 6.808, 3.17], [8.099, 13.98, 3.635], [0.475, 7.95, 4.316]], "Te": [[6.828, 4.342, 6.773], [10.665, 12.193, 1.376], [3.056, 14.513, 10.198], [1.553, 9.856, 7.719], [9.857, 3.292, 3.91], [5.738, 2.431, 3.319], [5.22, 9.078, 1.117], [10.339, 12.572, 11.851], [7.404, 12.341, 14.098], [7.026, 12.586, 9.962], [14.004, 1.99, 8.715], [12.007, 8.82, 6.546], [10.282, 11.46, 7.624], [11.069, 4.585, 0.214], [3.38, 12.993, 14.314], [11.537, 8.96, 14.211], [13.761, 13.224, 13.464], [13.816, 12.322, 9.159], [6.829, 6.351, 2.962], [10.932, 4.889, 7.504], [13.433, 3.179, 4.66], [4.375, 12.533, 3.419], [11.749, 13.819, 5.48], [0.172, 5.633, 1.259], [2.26, 1.099, 2.691], [4.567, 1.956, 13.777], [2.857, 3.266, 6.529], [1.358, 13.602, 6.24], [4.345, 10.536, 11.342], [3.718, 6.693, 12.971], [14.491, 6.552, 11.982], [7.887, 8.661, 12.665]]}}, "run_times": ["melt and quench on a learned NEP in LAMMPS, and an anneal on PET-MAD-S 1.6, 6 runs (100 atoms): 670 to 1,170 s each on 4 vCPUs (AMD EPYC, Intel Xeon).", "r²SCAN+rVV10 relaxation in VASP, 5 runs (100 atoms): 523 to 1,637 s each on 16 vCPUs (AMD EPYC, Intel Xeon).", "r²SCAN response to a field in VASP, with no result, 2 runs: 61 to 3,696 s each on 16 vCPUs (Intel Xeon).", "r²SCAN+rVV10 elastic constants in VASP, 5 runs (100 atoms): 773 to 1,243 s each on 16 vCPUs (AMD EPYC, Intel Xeon).", "HSE06 levels in VASP, 4 runs (100 atoms): 198 to 310 s each on 16 vCPUs (AMD EPYC).", "r²SCAN optical spectrum in VASP, 4 runs (100 atoms): 373 to 736 s each on 16 vCPUs (AMD EPYC, Intel Xeon).", "r²SCAN response to a field in VASP, 2 runs (100 atoms): 4,922 to 13,559 s each on 16 vCPUs (AMD EPYC, Intel Xeon).", "r²SCAN+rVV10 force constants in VASP, 2 runs (100 atoms): 452 to 760 s each on 16 vCPUs (AMD EPYC)."]}